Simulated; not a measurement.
{"formula": "CaMo2O(PO4)2", "space_group": "Pnma", "property": "effective masses", "method": {"name": "r²SCAN+U without spin–orbit coupling or phonons, as the bare bands' conductivity masses, averaged over each edge's carriers at 300 K", "program": "The DFT code and BoltzTraP2 26.3.1"}, "notes": ["A carrier's mass is the harmonic mean over directions.", "The distance to the next band is the least at one k-point, among the states within 0.1 eV of the edge.", "The moments are held in their order, which a real crystal may have lost at 300 K. Another order, even of nearly the same energy, can halve or double a heavy mass.", "Values are capped at 50 mₑ. A heavier mass is only rough, and the interpolation's noise can make it far too light.", "These masses can depend strongly on the U, and with the same U two codes differed by a quarter in one of our tests. Real carriers in such a crystal may hop as small polarons, which are left out.", "Coordinates of k are in the reciprocal axes of the conventional cell.", "The remaining notes are on the crystal's structure and ground state.", "The gap in r²SCAN+U may be too narrow, but a U on Mo or W can also open a gap in a crystal that is really a metal.", "r²SCAN+U can choose the wrong magnetic order, or give one to a crystal that really has none."], "caution": "Some of these results are doubtful; see the notes after them.", "structure": {"cell": {"a": 14.896, "b": 6.663, "c": 7.229}, "sites": [["Ca", "4c", 0.2186, 0.25, 0.0979], ["Mo", "4a", 0, 0, 0], ["Mo", "4c", 0.1229, 0.25, 0.6357], ["P", "4c", 0.3089, 0.25, 0.5977], ["P", "4c", 0.4262, 0.25, 0.1249], ["O", "4c", 0.0634, 0.25, 0.8862], ["O", "4c", 0.2396, 0.25, 0.4371], ["O", "4c", 0.2496, 0.25, 0.7738], ["O", "4c", 0.4799, 0.25, 0.312], ["O", "4c", 0.4914, 0.25, 0.9668], ["O", "8d", 0.1339, 0.5582, 0.0961], ["O", "8d", 0.1375, 0.5685, 0.6238]], "relaxed_in": "r²SCAN+U (U = 2.7 eV on Mo)", "starting_structure": "a calculated one from the Alexandria database"}, "values": {"electron_mass_mₑ": 2.3, "electron_masses_by_direction_mₑ": {"along b": 0.8, "along c": 13, "along a": "over 50"}, "electron_density_of_states_mass_mₑ": 3.6, "effective_density_of_conduction_states_at_300_K_per_cm3": 1.7e+20, "conduction_bottom_at": "zone-boundary point k = (0.5, 0, 0)", "distance_to_the_next_conduction_band_of_its_spin_eV": 0.35, "hole_mass_mₑ": 3.5, "hole_masses_by_direction_mₑ": {"along b": 1.2, "along c": 24, "along a": "over 50"}, "hole_density_of_states_mass_mₑ": 4.7, "effective_density_of_valence_states_at_300_K_per_cm3": 2.6e+20, "valence_top_at": "zone-boundary point k = (0.5, 0, 0)", "distance_to_the_next_valence_band_of_its_spin_eV": 0.24}, "ground_state": {"method": "r²SCAN+U", "program": "dft", "energy_above_hull_meV_per_atom": 0, "magnetic_order": "antiferromagnetic"}, "notes_on_the_results": {"notes": ["Electrons, whose edge lies at the zone-boundary point k = (0.5, 0, 0): 0.80 mₑ along b, 13.3 along c and 5600 along a, with a harmonic mean of 2.26. Their density-of-states mass, with all bands and valleys, is 3.62 mₑ. At the edge's own wavevector, the next band of its spin lies 0.43 eV higher. Among the states within 0.1 eV of the edge, that vertical distance falls to about 0.35 eV.", "Holes, whose edge lies at the zone-boundary point k = (0.5, 0, 0): 1.23 mₑ along b, 24.5 along c and 4900 along a, with a harmonic mean of 3.51. Their density-of-states mass, with all bands and valleys, is 4.74 mₑ. At the edge's own wavevector, the next band of its spin lies 0.24 eV lower. Among the states within 0.1 eV of the edge, that vertical distance is no smaller.", "The remaining notes are on the crystal's structure and ground state.", "In rougher runs, whose k-points may differ, another magnetic order lies only 2.3 meV per Mo above the one that is given, and has a gap in r²SCAN+U that is about 0.4 eV wider.", "A U works against bonds between atoms of Mo or W, and favours moments in their place. In this crystal, atoms of Mo or W have moments, and their polyhedra share edges or faces. Not all such neighbours really bond. But if these do, their moments, their couplings and the gap may be false, and a form with shorter bonds may be more stable. An oxide may also seem much more stable than it is: of 36 with such moments, the U lowered the energy above the hull in 28, and by over 100 meV per atom in 11."], "on_the_method": {"known_error": "We have no test on magnets or on bands as narrow as its holes', whose masses depend strongly on the functional and the U, and whose real carriers often hop as small polarons."}}, "run_times": {"this_property": ["r²SCAN+U single point with band energies, 6 runs (56 atoms, 60 k-points, spin-polarised): from 49 s (bands at 30 k-points) to 7.7 min (bands at 320 k-points) on 16 vCPUs, summing to 28 min.", "BoltzTraP2, band interpolation and Boltzmann transport (56 atoms, 12 bands, 435 irreducible k-points): 4 s on 4 vCPUs (AMD EPYC).", "Together these used 7.5 vCPU-hours."]}}